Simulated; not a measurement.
{"material": "amorphous SiO₂/largely crystalline HfO₂ with an oxide layer of 50% Be and 50% V", "family": "dipole layers between amorphous silica and largely crystalline hafnia", "design": {"dopant": "V", "codopant": "Be", "share": 50}, "added_cations_1e14_per_cm2": {"Be": 3.63, "V": 3.63}, "method": "Learned potentials made this structure. NEP89 quenched the two films, and PET-MAD relaxed them, and then, with every mass set to 25 u, melted the middle of the stack at 5000 K, held it at 3200 K for 4.5 ps, cooled it to 1400 K in 9 ps and then to 100 K, and relaxed it. r²SCAN at 500 eV (PAW, Γ point, dipole correction) then relaxed it for up to 12 steps, towards 0.12 eV/Å. Atoms tagged 0 stayed where the potentials put them, and those tagged 2 moved as one body. The undoped stacks' and crystalline oxides' values were calculated beforehand in the DFT code, with the same PAW files. A threshold shift is the vacuum step of a blank, which is the same stack with a layer of HfO₂, less this stack's.", "check_against_measurements": "This method missed its check: for six elements, differences between mean shifts were 0.32 V off, where 0.25 was allowed and predicting no change gives 0.44. That supports a large change's direction, and not its size. The other quantities are unchecked. No measured shift was compared for Be. No measured shift was compared for V.", "limits": "There is no silicon channel, gate metal or fixed charge, and the layer was put at the interface by hand. The potentials have no explicit long-range electrostatics. PET-MAD's energies favour large dipoles more than r²SCAN's do, so it probably exaggerates differences between layers. The slab's free faces can set its gap. The melt's height is fixed by an assumed volume for each oxide, which the added thickness mostly repeats.", "note": "This is one small glass. Its step scatters from glass to glass by 0.6 to 1.2 V, depending on the layer, so only the mean of many is a prediction. A state's shares are as the DFT code divides it among the atoms, and another division would give other shares.", "zero_of_the_shifts": "The blank only adds HfO₂ to HfO₂, which should shift nothing, yet its vacuum step lies 0.26 ± 0.05 V from that of the stack with no layer, for an unknown cause. So the zero of these shifts is unsure by about that much, and those from the blank were mostly more negative than the measured ones.", "threshold_shift_of_all_cells_V": {"mean": 0.004, "standard_error": 0.084, "cells": 123, "mean_from_the_stack_with_no_layer": 0.261}, "r2SCAN": {"vacuum_step_hafnia_less_silica_eV": -2.162, "slab_gap_eV": 2.114, "highest_filled_state_shares": {"O": 0.94, "Si": 0.04, "Hf": 0.01, "Be": 0.0, "V": 0.0}, "lowest_empty_state_shares": {"O": 0.26, "Si": 0.0, "Hf": 0.04, "Be": 0.01, "V": 0.69}, "threshold_shift_V": 1.164, "largest_force_left_eV_per_angstrom": 0.06, "dopants": {"Be": {"effective_coordination_number": 3.12, "oxygen_bond_angstrom": 1.568, "share_of_its_oxygens_on_Si": 0.0, "share_of_its_oxygens_on_Hf": 0.85}, "V": {"effective_coordination_number": 3.91, "oxygen_bond_angstrom": 1.716, "share_of_its_oxygens_on_Si": 0.07, "share_of_its_oxygens_on_Hf": 0.73}}, "Si_O_Si_bridges": 45, "oxygens_on_one_Si": 7, "O_O_bonds": 0}, "structure_from_the_learned_potentials": {"cell_angstrom": [10.5, 10.5, 29.0], "elements": "O O Si Si Si Si O Si O O O Si O O O O O O O O Si Si Si Si O O O O O O O Si O O O O O O Si O Si O O O Si Si Si Si O O Si Si Si O O O Si O O O O O O Si Si Si O O O O O O Hf O O O Hf O Hf O O Hf Hf O Hf O O O O Hf O Hf Hf O O O O O O O O O O O O O O O O Hf O O Hf Hf O Hf O O O O Hf Hf Hf O Hf Hf Hf Hf O O O O O O Hf O O O O Hf Hf O O Hf Be O V V V O Be O O O Be O O O O Be O V O O O O", "tags": "0100001111100111010100100100001000100110110110111110111110110001001100001121112222212221222111221122212121111112122221121212122112112221121121211111111111111111111111", "positions_angstrom": [[1.488, 1.186, 7.097], [3.198, 1.362, 9.938], [5.208, 3.607, 6.441], [2.001, 6.512, 8.662], [0.108, 1.765, 7.792], [2.524, 10.424, 6.871], [8.71, 2.564, 11.354], [8.947, 0.122, 14.41], [2.54, 3.604, 10.742], [3.339, 10.43, 13.24], [7.822, 9.53, 14.174], [10.142, 4.735, 8.092], [2.964, 9.984, 8.39], [9.805, 9.062, 10.441], [4.6, 9.936, 10.646], [6.095, 0.128, 20.002], [0.076, 7.246, 5.298], [6.511, 7.19, 13.085], [6.92, 10.474, 6.31], [5.769, 9.552, 13.003], [5.449, 0.636, 6.644], [6.545, 5.991, 6.583], [3.531, 4.733, 11.338], [3.738, 6.014, 6.306], [5.057, 3.62, 8.058], [6.572, 3.784, 10.196], [7.717, 6.801, 5.827], [5.443, 2.107, 5.964], [2.614, 6.814, 5.474], [1.752, 9.341, 5.939], [2.328, 7.36, 9.977], [5.653, 4.68, 9.121], [9.348, 0.839, 7.282], [1.266, 7.563, 7.666], [8.156, 7.16, 9.693], [9.539, 5.99, 7.271], [3.376, 6.123, 7.891], [3.726, 8.077, 12.161], [8.951, 5.934, 10.371], [9.103, 8.836, 6.412], [4.39, 9.551, 12.24], [0.622, 1.97, 9.32], [10.342, 3.314, 7.311], [8.908, 7.992, 12.675], [7.588, 3.743, 11.48], [9.23, 7.217, 6.227], [1.859, 2.166, 10.407], [7.257, 8.689, 12.794], [4.478, 5.264, 10.091], [9.163, 4.662, 9.371], [9.938, 2.068, 12.364], [4.172, 0.146, 9.269], [2.394, 7.379, 11.599], [8.143, 5.266, 11.588], [10.318, 6.538, 10.96], [1.156, 8.221, 12.251], [10.153, 8.025, 11.674], [7.96, 9.428, 8.507], [0.931, 1.892, 11.743], [7.289, 9.169, 11.164], [6.523, 4.466, 6.015], [3.907, 4.44, 5.878], [3.986, 0.092, 6.124], [8.265, 8.775, 9.95], [1.427, 7.761, 6.049], [8.323, 10.082, 7.08], [4.197, 10.238, 18.268], [2.512, 5.828, 11.987], [5.176, 6.732, 6.116], [1.083, 5.178, 8.702], [6.45, 5.825, 8.234], [5.37, 0.556, 8.263], [7.794, 1.777, 19.539], [2.542, 7.902, 19.356], [7.608, 4.142, 21.88], [1.152, 0.82, 17.79], [2.21, 9.658, 18.232], [9.327, 5.815, 20.004], [7.608, 7.923, 23.259], [0.613, 6.676, 21.678], [4.108, 4.148, 21.89], [5.859, 5.259, 22.163], [4.106, 7.926, 23.265], [6.378, 3.101, 15.749], [5.858, 0.015, 22.172], [0.608, 4.147, 21.889], [9.358, 1.377, 23.652], [5.658, 7.836, 19.478], [2.357, 1.382, 23.659], [4.108, 2.678, 23.283], [5.858, 1.379, 23.649], [0.71, 6.901, 19.574], [7.492, 6.837, 19.598], [4.172, 7.394, 17.385], [2.358, 9.074, 23.696], [2.358, 3.827, 23.702], [2.669, 2.766, 19.692], [6.912, 8.146, 16.651], [9.354, 3.822, 23.701], [0.611, 9.401, 21.879], [4.1, 1.429, 21.696], [4.492, 5.715, 15.205], [2.357, 6.632, 23.643], [0.85, 3.568, 18.444], [7.607, 1.424, 21.694], [9.389, 0.258, 20.015], [7.982, 5.99, 17.78], [5.856, 5.371, 19.9], [10.12, 10.341, 15.514], [6.1, 9.466, 18.336], [5.82, 2.642, 20.007], [4.096, 6.677, 21.679], [5.846, 5.495, 13.668], [0.61, 7.924, 23.264], [5.86, 9.07, 23.691], [2.358, 0.02, 22.177], [7.608, 9.397, 21.873], [1.85, 1.567, 15.176], [9.547, 7.202, 15.955], [4.106, 9.402, 21.88], [8.272, 3.503, 14.781], [0.608, 2.677, 23.284], [4.189, 1.495, 19.574], [9.359, 6.627, 23.631], [0.611, 1.834, 19.56], [9.358, 5.258, 22.163], [2.358, 5.264, 22.168], [4.027, 6.538, 19.391], [9.417, 2.986, 20.117], [5.861, 3.824, 23.702], [6.751, 0.846, 17.59], [2.302, 0.239, 20.002], [5.856, 6.63, 23.63], [0.61, 1.429, 21.697], [7.608, 2.675, 23.28], [2.262, 5.44, 20.022], [1.887, 6.594, 16.008], [9.357, 9.068, 23.689], [9.373, 1.828, 18.011], [10.432, 1.636, 16.322], [9.36, 0.014, 22.172], [0.261, 8.746, 18.82], [7.606, 6.671, 21.676], [9.435, 4.236, 18.318], [6.242, 3.944, 19.368], [4.576, 2.474, 17.687], [7.927, 6.847, 16.253], [5.645, 1.846, 16.573], [3.009, 0.372, 14.94], [9.556, 0.602, 12.973], [0.399, 6.603, 16.506], [8.445, 1.524, 15.182], [7.018, 3.729, 13.06], [4.62, 0.94, 15.478], [9.424, 9.435, 19.207], [9.586, 3.753, 16.289], [7.45, 5.536, 15.12], [8.069, 8.672, 19.04], [2.608, 9.69, 16.087], [2.25, 4.108, 18.973], [3.396, 5.057, 17.9], [3.456, 6.143, 16.494], [0.237, 5.986, 17.9], [9.844, 3.151, 13.581], [7.481, 3.606, 18.557], [4.572, 4.478, 12.539]]}, "structure_after_r2SCAN": {"cell_angstrom": [10.5, 10.5, 29.0], "elements": "O O Si Si Si Si O Si O O O Si O O O O O O O O Si Si Si Si O O O O O O O Si O O O O O O Si O Si O O O Si Si Si Si O O Si Si Si O O O Si O O O O O O Si Si Si O O O O O O Hf O O O Hf O Hf O O Hf Hf O Hf O O O O Hf O Hf Hf O O O O O O O O O O O O O O O O Hf O O Hf Hf O Hf O O O O Hf Hf Hf O Hf Hf Hf Hf O O O O O O Hf O O O O Hf Hf O O Hf Be O V V V O Be O O O Be O O O O Be O V O O O O", "tags": "0100001111100111010100100100001000100110110110111110111110110001001100001121112222212221222111221122212121111112122221121212122112112221121121211111111111111111111111", "positions_angstrom": [[1.488, 1.186, 7.097], [3.297, 1.375, 9.932], [5.208, 3.607, 6.441], [2.001, 6.512, 8.662], [0.108, 1.765, 7.792], [2.524, 10.424, 6.871], [8.856, 2.446, 11.061], [9.181, -0.045, 14.19], [2.575, 3.588, 10.734], [3.437, 10.382, 13.033], [7.901, 9.514, 14.117], [10.142, 4.735, 8.092], [2.964, 9.984, 8.39], [9.897, 8.936, 10.372], [4.66, 9.843, 10.562], [6.574, -0.27, 19.695], [0.076, 7.246, 5.298], [6.643, 7.153, 12.977], [6.92, 10.474, 6.31], [5.835, 9.473, 12.951], [5.449, 0.636, 6.644], [6.545, 5.991, 6.583], [3.604, 4.678, 11.335], [3.738, 6.014, 6.306], [5.057, 3.62, 8.058], [6.593, 3.689, 10.104], [7.717, 6.801, 5.827], [5.443, 2.107, 5.964], [2.614, 6.814, 5.474], [1.752, 9.341, 5.939], [2.322, 7.3, 10.007], [5.653, 4.68, 9.121], [9.348, 0.839, 7.282], [1.266, 7.563, 7.666], [8.125, 7.138, 9.744], [9.539, 5.99, 7.271], [3.376, 6.123, 7.891], [3.818, 7.978, 12.114], [8.901, 5.889, 10.388], [9.103, 8.836, 6.412], [4.495, 9.439, 12.131], [0.681, 1.998, 9.296], [10.342, 3.314, 7.311], [8.998, 7.979, 12.663], [7.67, 3.536, 11.318], [9.23, 7.217, 6.227], [1.942, 2.145, 10.351], [7.344, 8.668, 12.747], [4.509, 5.281, 10.093], [9.139, 4.651, 9.362], [10.037, 1.905, 12.106], [4.172, 0.146, 9.269], [2.462, 7.289, 11.618], [8.033, 5.148, 11.559], [10.284, 6.414, 11.009], [1.212, 8.109, 12.254], [10.222, 7.939, 11.647], [7.96, 9.428, 8.507], [1.075, 1.692, 11.652], [7.409, 9.223, 11.154], [6.523, 4.466, 6.015], [3.907, 4.44, 5.878], [3.986, 0.092, 6.124], [8.325, 8.757, 9.924], [1.427, 7.761, 6.049], [8.323, 10.082, 7.08], [4.665, 9.867, 17.959], [2.596, 5.747, 12.035], [5.176, 6.732, 6.116], [1.083, 5.178, 8.702], [6.45, 5.825, 8.234], [5.37, 0.556, 8.263], [8.282, 1.419, 19.246], [3.029, 7.514, 19.08], [8.119, 3.726, 21.56], [1.534, 0.385, 17.525], [2.664, 9.272, 17.931], [9.831, 5.428, 19.687], [8.12, 7.507, 22.938], [1.124, 6.26, 21.357], [4.62, 3.732, 21.569], [6.37, 4.842, 21.843], [4.618, 7.51, 22.944], [6.753, 2.865, 15.6], [6.37, -0.402, 21.851], [1.12, 3.731, 21.569], [9.869, 0.961, 23.331], [6.156, 7.448, 19.154], [2.869, 0.966, 23.339], [4.619, 2.262, 22.962], [6.37, 0.963, 23.329], [1.215, 6.509, 19.263], [7.982, 6.46, 19.279], [4.627, 7.077, 17.103], [2.87, 8.658, 23.375], [2.87, 3.41, 23.382], [3.139, 2.371, 19.405], [7.413, 7.848, 16.365], [9.866, 3.406, 23.38], [1.122, 8.985, 21.559], [4.612, 1.012, 21.376], [5.013, 5.416, 14.967], [2.868, 6.215, 23.322], [1.342, 3.166, 18.104], [8.118, 1.008, 21.374], [9.887, -0.136, 19.694], [8.466, 5.648, 17.445], [6.344, 4.985, 19.591], [10.476, 10.109, 15.119], [6.55, 9.09, 18.014], [6.31, 2.258, 19.702], [4.608, 6.261, 21.358], [6.237, 5.322, 13.332], [1.122, 7.508, 22.944], [6.372, 8.654, 23.37], [2.87, -0.396, 21.856], [8.12, 8.981, 21.552], [2.246, 1.424, 15.08], [10.048, 6.869, 15.654], [4.618, 8.985, 21.559], [8.589, 3.3, 14.6], [1.119, 2.261, 22.963], [4.672, 1.102, 19.272], [9.871, 6.211, 23.311], [1.101, 1.448, 19.26], [9.87, 4.842, 21.843], [2.869, 4.848, 21.848], [4.521, 6.161, 19.069], [9.92, 2.603, 19.849], [6.373, 3.408, 23.381], [7.184, 0.497, 17.284], [2.804, -0.161, 19.695], [6.368, 6.214, 23.309], [1.121, 1.013, 21.376], [8.12, 2.259, 22.959], [2.759, 5.03, 19.704], [2.366, 6.249, 15.674], [9.868, 8.651, 23.369], [9.815, 1.502, 17.743], [10.833, 1.345, 16.052], [9.871, -0.402, 21.852], [0.747, 8.345, 18.52], [8.118, 6.254, 21.355], [9.934, 3.882, 18.038], [6.715, 3.566, 19.061], [5.005, 2.122, 17.444], [8.42, 6.558, 15.949], [6.07, 1.527, 16.313], [3.36, 0.207, 14.751], [9.579, 0.462, 12.694], [0.889, 6.218, 16.176], [8.829, 1.34, 15.032], [7.203, 3.379, 12.907], [5.008, 0.714, 15.174], [9.911, 9.051, 18.871], [10.032, 3.468, 16.012], [7.869, 5.325, 14.782], [8.562, 8.287, 18.749], [3.013, 9.426, 15.801], [2.739, 3.711, 18.658], [3.886, 4.706, 17.584], [3.928, 5.814, 16.197], [0.745, 5.615, 17.581], [10.007, 3.028, 13.274], [7.98, 3.271, 18.29], [4.739, 4.374, 12.432]]}, "run_times": ["melt and quench of 2 cells with the learned potential PET-MAD, 64 runs (166 atoms): 1,975 to 5,824 s each on 4 vCPUs (AMD EPYC, Intel Xeon).", "r²SCAN relaxation, 127 runs (166 atoms): 112 to 1,187 s each on 16 vCPUs (AMD EPYC, Intel Xeon).", "HSE06 single point, 4 runs (166 atoms): 580 to 856 s each on 16 vCPUs (AMD EPYC, Intel Xeon)."]}